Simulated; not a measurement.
{"material": "amorphous Sb₃₆Te₃₉Se₂₅", "nominal_atomic_percent": {"Sb": 36.0, "Se": 25.0, "Te": 39.0}, "how_its_cells_were_made": "A learned potential (a NEP) cooled 6 melts of about 100 atoms (starting temperature 1200 K) at 0.7 K/ps, under 0.3 GPa, and another, PET-MAD, annealed them. VASP, in r²SCAN+rVV10 without spin, then relaxed each glass's atoms and volume at 0 K. The melts were cooled under a load, which was chosen to bring six trial glasses near their measured densities. So fast a quench leaves more disorder than a real glass has, and the composition may really crystallise or unmix.", "remarks": ["Some of these results are doubtful; see the notes after them."], "cell": "Number 3 of 5. One cell's values scatter about the glass's.", "atoms_in_the_cell": {"Sb": 36, "Se": 25, "Te": 39}, "structure": {"method": "A learned potential's quench, last relaxed in r²SCAN+rVV10 by our DFT code.", "cubic_cell_side_angstrom": 14.923, "positions_angstrom": {"Sb": [[14.75, 2.54, 3.56], [11.86, 0.88, 6.09], [0.62, 3.75, 0.04], [5.51, 5.83, 7.5], [12.22, 12.58, 12.5], [12.23, 8.66, 3.81], [4.24, 5.6, 2.83], [11.44, 6.52, 7.96], [8.51, 3.37, 7.78], [1.08, 10.68, 12.05], [11.6, 0.9, 9.06], [4.2, 2.9, 11.38], [3.57, 10.13, 3.27], [3.86, 5.16, 13.21], [11.47, 4.23, 1.64], [10.28, 11.64, 7.85], [4.12, 14.13, 6.66], [8.32, 13.67, 13.1], [13.96, 7.58, 10.65], [0.06, 10.16, 6.05], [14.2, 10.4, 1.02], [1.95, 6.43, 6.41], [4.12, 9.49, 7.88], [7.86, 5.61, 11.3], [13.2, 0.64, 0.14], [0.88, 1.53, 7.09], [9.98, 10.74, 0.36], [14.81, 6.81, 14.16], [5.49, 2.01, 3.81], [7.77, 4.2, 0.16], [7.95, 14.86, 6.05], [1.32, 13.29, 3.8], [5.7, 13.14, 1.52], [0.24, 3.43, 10.72], [7.24, 9.97, 10.12], [8.78, 7.16, 3.27]], "Se": [[12.41, 12.25, 0.36], [9.65, 2.31, 5.64], [9.45, 2.61, 1.36], [7.45, 0.37, 3.48], [1.03, 6.25, 11.85], [9.02, 3.81, 12.78], [9.62, 11.2, 12.7], [3.15, 0.11, 4.22], [12.66, 8.31, 1.18], [14.04, 9.36, 13.21], [4.9, 7.48, 9.37], [9.78, 9.58, 3.55], [14.67, 1.11, 9.35], [13.94, 5.98, 8.56], [13.16, 2.99, 13.95], [13.48, 11.08, 3.61], [2.62, 11.52, 5.33], [4.24, 7.53, 5.68], [6.16, 12.65, 6.0], [6.25, 4.12, 9.85], [12.34, 1.84, 2.74], [1.7, 2.29, 12.55], [3.11, 12.04, 1.61], [6.12, 6.4, 13.17], [14.65, 4.81, 2.36]], "Te": [[1.31, 12.78, 13.96], [2.72, 4.13, 4.72], [1.89, 12.44, 9.17], [14.63, 14.02, 6.16], [3.93, 3.62, 0.76], [6.08, 8.58, 1.66], [10.56, 4.3, 9.53], [12.21, 9.54, 6.88], [0.5, 7.83, 4.45], [13.73, 3.34, 6.25], [14.52, 14.41, 12.52], [4.52, 10.91, 10.39], [3.24, 9.11, 12.97], [1.02, 1.04, 1.04], [6.81, 1.42, 13.58], [11.01, 8.73, 9.81], [1.36, 8.95, 8.43], [8.88, 13.29, 1.02], [8.07, 7.03, 6.94], [5.45, 1.82, 6.66], [5.5, 14.31, 9.57], [6.78, 4.59, 3.71], [10.86, 0.14, 12.71], [6.34, 10.7, 3.64], [2.59, 3.99, 9.24], [12.25, 5.95, 12.33], [10.3, 13.16, 5.44], [7.3, 9.66, 14.32], [11.03, 5.6, 4.22], [10.27, 7.85, 12.43], [2.97, 14.54, 10.52], [8.14, 12.62, 9.85], [8.69, 1.0, 9.25], [7.36, 9.68, 7.22], [4.52, 14.89, 14.31], [12.33, 13.06, 9.22], [9.47, 6.58, 0.55], [2.2, 8.03, 0.4], [5.66, 12.04, 13.83]]}}, "density": {"method": "The volume that VASP's r²SCAN+rVV10 gave after the learned potential's quench.", "known_error": "It was about 4% under the measured density in 32 chalcogenide glasses and films.", "g_per_cm3": 5.66}, "thermal_conductivity": {"method": "Calculated by the harmonic theory of Allen and Feldman, in r²SCAN+rVV10 without spin, by our plane-wave PAW DFT code. That relaxed the cell's atoms again at its volume, to 0.003 eV/Å, and found its force constants by perturbation theory, at 300 eV and Γ. They were interpolated to 4×4×4 wavevectors, with the long-ranged forces of the Born charges. A mode's diffusivity sums its couplings to the others by the heat flux, and we gave that sum's delta function a Gaussian's standard deviation of 0.3 meV, which is four spacings of the lower half of the modes. The modes have Bose–Einstein statistics, and the structure is frozen at every temperature. Anharmonicity, the long free paths of sound waves, any electrons' heat and a film's interfaces are left out.", "known_error": "It usually reads low, and it failed its check on changes. For about 35 chalcogenide glasses and films at room temperature, it gave a median of about 0.75 of the measured value, and 0.6 to 1.15 for eight in ten. Most bulk selenides read about 0.7, as did Ge₂Sb₂Te₅, the best-measured film, while one laboratory's films and two Te-rich glasses mostly read high. It followed the changes among bulk Ge–Ga–Se glasses, but among like tellurides it did worse than assuming none. Other temperatures are unchecked, and many such glasses soften or crystallise below 600 K.", "at_300_k_w_per_m_k": 0.164, "along_x_y_and_z_at_300_k_w_per_m_k": [0.182, 0.156, 0.153], "by_temperature_w_per_m_k": {"100 K": 0.15, "150 K": 0.158, "200 K": 0.161, "250 K": 0.163, "300 K": 0.164, "400 K": 0.165, "500 K": 0.165, "600 K": 0.165}}, "dielectric_response": {"method": "Perturbation theory in r²SCAN+rVV10 by our DFT code, on one shifted k-point, with the ions' part from the harmonic modes at Γ. One soft mode can dominate that part in a cell.", "known_error": "These weren't checked against measurements, and defect levels in a quenched cell's gap can inflate them. In 99 chalcogenide cells the electronic constant was a median 6% above that of a method in VASP, and the static one 9%. In this cell, the program warned that the k-points may be too few for this response.", "electronic_dielectric_constant": 17.9, "static_dielectric_constant": 46.2, "mean_born_charges_e": {"Sb": 3.59, "Se": -2.75, "Te": -1.55}}, "notes_on_the_results": {"remarks": ["1 of the 6 melts ended with crystallites or stacked layers, and is left out."]}, "run_times": ["r²SCAN+rVV10 relaxation, perturbation theory with a field and Allen–Feldman sums in our DFT code (100 atoms): 2,969 s on 16 vCPUs (AMD EPYC)."]}